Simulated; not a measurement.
{"formula": "Pb2TiVO6", "space_group": "I4mm", "property": "effective masses", "method": {"name": "r²SCAN+U without spin–orbit coupling or phonons, as the bare bands' conductivity masses, averaged over each edge's carriers at 300 K", "program": "The DFT code and BoltzTraP2 26.3.1"}, "notes": ["A carrier's mass is the harmonic mean over directions.", "The distance to the next band is the least at one k-point, among the states within 0.1 eV of the edge.", "Spin–orbit coupling on its heavy atoms can change the masses markedly.", "The moments are held in their order, which a real crystal may have lost at 300 K. Another order, even of nearly the same energy, can halve or double a heavy mass.", "Values are capped at 50 mₑ. A heavier mass is only rough, and the interpolation's noise can make it far too light.", "These masses can depend strongly on the U, and with the same U two codes differed by a quarter in one of our tests. Real carriers in such a crystal may hop as small polarons, which are left out.", "The remaining notes are on the crystal's structure and ground state.", "r²SCAN+U can choose the wrong magnetic order, or give one to a crystal that really has none.", "A U can give moments to a compound with one d electron that really has none, as it does the metal SrVO₃, and VO₂, whose ions really pair."], "caution": "Some of these results are doubtful; see the notes after them.", "structure": {"cell": {"a": 5.393, "c": 9.279}, "sites": [["Pb", "4b", 0, 0.5, 0], ["Ti", "2a", 0, 0, 0.2208], ["V", "2a", 0, 0, 0.7206], ["O", "2a", 0, 0, 0.4069], ["O", "2a", 0, 0, 0.8993], ["O", "8c", 0.2489, 0.2489, 0.6627]], "relaxed_in": "r²SCAN+U (U = 1.4 eV on Ti and 1 eV on V)", "starting_structure": "a calculated one from the Alexandria database"}, "values": {"electron_mass_mₑ": 5.1, "electron_masses_by_direction_mₑ": {"in the ab plane": 3.6, "along c": 31}, "electron_density_of_states_mass_mₑ": 9.7, "effective_density_of_conduction_states_at_300_K_per_cm3": 7.6e+20, "distance_to_the_next_conduction_band_of_its_spin_eV": 0.0, "hole_mass_mₑ": 6.7, "hole_masses_by_direction_mₑ": {"in the ab plane": 4.6, "along c": "over 50"}, "hole_density_of_states_mass_mₑ": 9.9, "effective_density_of_valence_states_at_300_K_per_cm3": 7.8e+20, "distance_to_the_next_valence_band_of_its_spin_eV": 0.72}, "ground_state": {"method": "r²SCAN+U", "program": "dft", "energy_above_hull_meV_per_atom": 8, "magnetic_order": "antiferromagnetic"}, "notes_on_the_results": {"notes": ["Holes: 4.57 mₑ in the ab plane and 100 along c, with a harmonic mean of 6.70. Their density-of-states mass, with all bands and valleys, is 9.88 mₑ. At the edge's own wavevector, the next band of its spin lies 1.69 eV lower. Among the states within 0.1 eV of the edge, that vertical distance falls to about 0.72 eV.", "The gap of these bands, 1.84 eV, is well under HSE06's, 3.34, but HSE06 can overstate the gaps of such compounds, so either may be the nearer.", "The magnetic cell is twice as large as the crystal's primitive cell. That folds the bands, so the next band can be the same one, brought from another wavevector."], "on_the_method": {"known_error": "We have no test on magnets or on bands as narrow as its electrons' and holes', whose masses depend strongly on the functional and the U, and whose real carriers often hop as small polarons."}}, "run_times": {"this_property": ["r²SCAN+U single point with band energies, 5 runs (20 atoms, 144 k-points, spin-polarised): from 22 s (bands at 42 k-points) to 2.3 min (bands at 320 k-points) on 16 vCPUs, summing to 7.0 min.", "BoltzTraP2, band interpolation and Boltzmann transport (20 atoms, 8 bands, 516 irreducible k-points): 5 s on 4 vCPUs (AMD EPYC).", "Together these used 1.9 vCPU-hours."]}}